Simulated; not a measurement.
{"formula": "MnCoRuZn", "space_group": "F-43m", "property": "magnetic ground state among collinear orders", "method": {"name": "r²SCAN", "program": "dft", "known_error": "On metals of V to Ni other than oxides and halides in our tests, it told rightly whether a magnet has a net moment or is an antiferromagnet in 82 of 96, made strong magnets' net moments 14% too large on average, and gave moments to 13 of 22 that have no magnetic order. Its competing phases and elements may have used any of our builds. Put on one zero, their energies agreed within 0.13 meV per atom in nine of ten, but about one magnetic run in fifty ended in another state."}, "notes": ["The moments are spins alone, and a site's is that within a sphere whose radius is about 0.4 of its atom's shortest bond.", "r²SCAN puts the magnetic metals Cr, Fe and Co too low in energy beside many of their compounds, so one that has been made can seem unstable, most of all where that element is among its competing phases.", "Plain r²SCAN's moments in the antiferromagnetic metals that we tested were about right where the measured ones are large, but 1 to 2 μB too high where those are about 2 μB or less. Plain r²SCAN also gives moments, small or large, to many metals that have no magnetic order."], "caution": "Some of these results are doubtful; see the notes after them.", "structure": {"cell": {"a": 5.866}, "sites": [["Mn", "4a", 0, 0, 0], ["Co", "4c", 0.25, 0.25, 0.25], ["Ru", "4d", 0.75, 0.75, 0.75], ["Zn", "4b", 0.5, 0.5, 0.5]], "relaxed_in": "r²SCAN", "starting_structure": "a calculated one from the Open Quantum Materials Database"}, "values": {"magnetic_order": "antiferromagnetic", "kind_of_order_is_decided_in_this_method": true, "net_moment_μB_per_formula_unit": 0.0, "site_moments_μB": {"Mn": [3.18, -3.18], "Co": [1.62, -1.62], "Ru": [0.21, -0.21]}, "list_of_orders": [{"order": "the ground state's order (spins opposed in 1/4 of the Co–Mn pairs at 2.51 Å and half of the Co–Co pairs at 4.11 Å)", "energy_meV_per_magnetic_atom": -101}, {"order": "spins opposed in half of the Co–Mn pairs at 2.51 Å and 2/3 of the Co–Co pairs at 4.11 Å (1.3 μB on Co)", "energy_meV_per_magnetic_atom": -28}, {"order": "spins opposed in 3/4 of the Co–Mn pairs at 2.51 Å and half of the Co–Co pairs at 4.11 Å (1.2 μB on Co)", "energy_meV_per_magnetic_atom": -17.6}, {"order": "parallel spins on Mn with Ru opposed (0.5 μB on Co)", "energy_meV_per_magnetic_atom": 0}]}, "ground_state": {"method": "r²SCAN", "program": "dft", "energy_above_hull_meV_per_atom": 137}, "notes_on_the_results": {"notes": ["By their coarse meshes of k-points, the list's energies can be several meV off.", "Spins are opposed in 1/4 of the Co–Mn pairs at 2.54 Å.", "This is the lowest state found from 11 collinear starts. The list's distances and energies, per Mn or Co atom, are from rougher runs with fewer k-points, on the structure relaxed from parallel spins. With the two compared states relaxed and with the full k-points, this state lies 115 meV per Mn or Co atom below the state whose large Mn spins are parallel. The list leaves out further states, from −14.5 up.", "In its magnetic order, a distortion strains the crystal by up to 0.9% and shifts atoms by up to 0.03 Å, which is averaged out in the structure that is given."]}}